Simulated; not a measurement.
{"formula": "CdAl4As4Se", "space_group": "R3m", "property": "Seebeck coefficient against doping and temperature", "of": {"carriers": "electrons"}, "method": {"name": "Boltzmann equation at a constant relaxation time, on HSE06's bands with spin–orbit coupling, as our own script fitted them to its levels and r²SCAN's", "program": "The DFT code and BoltzTraP2 26.3.1", "known_error": "In our only tests with gaps over 1 eV in r²SCAN, on three oxides and TiCoSb, whose gaps reach 2.2 eV, it fell short of all 14 measured coefficients, typically by a third. Our checks add no k-points between the lines that a note describes, so a value can occasionally be off by several times what they show, above all where many bands cross near an edge, as in a supercell."}, "notes": ["Each mass is that of one parabolic band with as many electrons and the same conductivity or Seebeck coefficient.", "The values without an axis are for grains of all orientations side by side.", "While one sign of carrier conducts, the coefficient depends on how the relaxation time changes with energy, and not on its length. The second set of values has scattering in proportion to the density of states, which in doped crystals missed measurements by more, nearly always falling short, and sometimes had the wrong sign.", "The highest power factor is sought among the dopings of 10¹⁷ to 10²¹ per cm³ that give the coefficient the carriers' own sign, and leave the Fermi level within 0.5 eV of the gap.", "Doping only moves the Fermi level in the static crystal's bands, which is crude at 10²¹ per cm³. Phonon drag and polarons are left out, and whether the crystal can be so doped or so heated isn't calculated.", "The remaining notes are on the crystal's structure and ground state.", "The gap in r²SCAN is typically 20 to 30% too narrow, by our tests."], "values": {"net_doping_per_cm3": [1e+18, 1e+19, 1e+20, 1e+21], "seebeck_coefficient_microvolt_per_K": {"300 K": [-472, -277, -110, -23], "600 K": [-565, -368, -183, -51], "900 K": [-619, -422, -230, -82]}, "seebeck_coefficient_with_scattering_by_density_of_states_microvolt_per_K": {"300 K": [-421, -228, -68, -14], "600 K": [-512, -316, -137, -26], "900 K": [-569, -372, -185, -40]}, "seebeck_coefficient_by_axis_microvolt_per_K": {"a": {"300 K": [-476, -281, -116, -22], "600 K": [-572, -375, -189, -48], "900 K": [-625, -427, -234, -78]}, "c": {"300 K": [-459, -264, -90, -32], "600 K": [-540, -343, -156, -65], "900 K": [-597, -400, -211, -98]}}, "conductivity_over_relaxation_time_1e18_per_ohm_m_s": {"300 K": [0.079, 0.78, 7.4, 57], "600 K": [0.072, 0.72, 6.9, 57], "900 K": [0.067, 0.67, 6.5, 56]}, "conductivity_over_relaxation_time_by_axis_1e18_per_ohm_m_s": {"a": {"300 K": [0.089, 0.89, 8.6, 73], "600 K": [0.085, 0.85, 8.3, 72], "900 K": [0.082, 0.82, 8.1, 71]}, "c": {"300 K": [0.058, 0.57, 4.8, 26], "600 K": [0.046, 0.45, 3.9, 26], "900 K": [0.038, 0.38, 3.5, 27]}}, "undoped_seebeck_coefficient_microvolt_per_K": {"900 K": -553}, "undoped_seebeck_coefficient_with_scattering_by_density_of_states_microvolt_per_K": {"900 K": -638}, "undoped_seebeck_coefficient_by_axis_microvolt_per_K": {"a": {"900 K": -561}, "c": {"900 K": -518}}, "undoped_conductivity_over_relaxation_time_1e18_per_ohm_m_s": {"900 K": 1.1e-05}, "undoped_conductivity_over_relaxation_time_by_axis_1e18_per_ohm_m_s": {"a": {"900 K": 1.4e-05}, "c": {"900 K": 6.5e-06}}, "undoped_carriers_of_each_sign_per_cm3": {"900 K": 120000000000000.0}, "fermi_level_above_the_conduction_band_bottom_eV": {"300 K": [-0.08, -0.01, 0.08, 0.38], "600 K": [-0.21, -0.09, 0.05, 0.37], "900 K": [-0.37, -0.19, 0.01, 0.36]}, "conductivity_mass_in_electron_masses": {"300 K": [0.36, 0.36, 0.38, 0.49], "600 K": [0.39, 0.39, 0.41, 0.5], "900 K": [0.42, 0.42, 0.43, 0.5]}, "seebeck_mass_in_electron_masses": {"300 K": [0.84, 0.85, 0.87, 0.77], "600 K": [0.87, 0.87, 0.89, 0.85], "900 K": [0.89, 0.89, 0.89, 0.95]}, "highest_power_factor_over_relaxation_time_1e10_W_per_m_K2_s": {"300 K": 9.1, "600 K": 24, "900 K": 41}, "doping_at_that_power_factor_per_cm3": {"300 K": 7e+19, "600 K": 2e+20, "900 K": 3e+20}, "seebeck_coefficient_at_that_power_factor_microvolt_per_K": {"300 K": -133, "600 K": -142, "900 K": -145}, "gap_of_these_bands_eV": 2.14}, "structure": {"cell": {"a": 4.05, "c": 50.354}, "sites": [["Cd", "3a", 0, 0, 0], ["Al", "3a", 0, 0, 0.1964], ["Al", "3a", 0, 0, 0.4], ["Al", "3a", 0, 0, 0.5944], ["Al", "3a", 0, 0, 0.7982], ["As", "3a", 0, 0, 0.0512], ["As", "3a", 0, 0, 0.2455], ["As", "3a", 0, 0, 0.4491], ["As", "3a", 0, 0, 0.8473], ["Se", "3a", 0, 0, 0.642]], "relaxed_in": "r²SCAN", "starting_structure": "a calculated one, made by putting other elements into a structure from the Materials Project or the Crystallography Open Database and relaxing it with the learned potential PET-OMat"}, "ground_state": {"method": "r²SCAN", "program": "dft", "energy_above_hull_meV_per_atom": 11, "magnetic_order": "none"}, "notes_on_the_results": {"notes": ["The bands are r²SCAN's, corrected by a fit to HSE06's own levels at 37 k-points. Near the edges the fit misses a point that is left out of it by about 1 meV, on average.", "The bands have a gap of 2.14 eV, against a gap of 1.84 eV in r²SCAN with spin–orbit coupling.", "The sums count the calculated bands' states within 1.2 eV of the band edges, with BoltzTraP2's limit on the Fermi function's argument (fd._FD_XMAX) set to 60. For the second set, our script finds the mean squared velocity at each energy in bins of 0.005 meV, on up to eight randomly shifted k-meshes.", "BoltzTraP2 interpolated the bands from 1,615 k-points that symmetry leaves distinct, and misses further points near the edges by about 1 meV. The crystal's lattice planes lie up to 16.8 Å apart, so each k-point near a band edge was put on a line of 16 across the zone, at right angles to those planes. As a check, the sums were repeated with lines of half as many, and with a Fourier series that is smoother from one line to the next, each time with other random shifts. That changes the given tables of Seebeck coefficients and conductivities by 1% or less, with a coefficient's size taken as at least 86 μV/K and at most 500.", "The undoped values hang on the gap, and the coefficient above all on the assumption that electrons and holes have the same relaxation time. At 900 K they hold only for a perfect crystal, since a real one's defects can outnumber so few carriers. At 300 and 600 K so few carriers cross the gap that they aren't given."]}, "run_times": {"this_property": ["r²SCAN+SOC single point with band energies, 16 runs (10 atoms, 49 k-points): from 12 s (bands at 8 k-points) to 1.7 min (bands at 126 k-points) on 16 vCPUs, summing to 18 min.", "r²SCAN+SOC single point with band energies (10 atoms, 49 k-points, bands at 4 k-points): 25 s on 4 vCPUs (AMD EPYC).", "Gaussian-process model of a hybrid's correction to the bands, 3 runs: 1 to 2 s each on 4 vCPUs (Intel Xeon), summing to 5 s.", "HSE06+SOC single point with band energies, 2 runs (10 atoms, 16 k-points, light settings): 4.2 min (bands at 15 k-points) and 4.5 min (bands at 18 k-points) on 16 vCPUs (AMD EPYC).", "BoltzTraP2, band interpolation and Boltzmann transport, 3 runs (10 atoms, 28 bands): from 48 s (819 irreducible k-points) to 1.7 min (1,615 irreducible k-points) on 4 vCPUs (AMD EPYC), summing to 4.0 min.", "Together these used 7.4 vCPU-hours."]}}